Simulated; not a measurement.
{"formula": "CuSe2Br", "space_group": "P2_1/c", "property": "refractive index and optical absorption", "method": {"name": "r²SCAN+rVV10 by independent particles, moved to HSE06's gap, without excitons, local fields, phonons or spin–orbit coupling", "program": "dft", "known_error": "In our tests on 54 crystals with direct gaps over 1.2 eV, it missed the refractive index measured below the gap by 3% on average, while Abbe numbers were about a quarter too high, and absorption near the edge was often only half the measured."}, "notes": ["Local fields would lower the index and the absorption most for light polarised perpendicular to its layers. In our tests on four layered semiconductors, that index less the one within the layers was 0.2 to 0.6 too high, so a large birefringence may be half the real one, and a small one many times too small or of the wrong sign.", "The onsets share the error of HSE06's gap. In our tests on 80 compounds of Cu or Ag, HSE06 missed the measured gap by 0.35 eV on average, and was usually too narrow.", "Coordinates of k are in the reciprocal axes of the conventional cell.", "The remaining notes are on the crystal's structure and ground state.", "r²SCAN+rVV10 puts Cu's and Ag's filled d levels too high, so such a compound's gap is typically 0.6 to 1.1 eV too narrow, and can close."], "values": {"refractive_index_at_long_wavelengths": 2.8, "electronic_permittivity": 7.82, "refractive_index_at_589_nm": 3.56, "refractive_index_at_589_nm_by_polarisation": {"nearly perpendicular to the ab plane": 3.0, "along b": 3.46, "at 3° from a": 4.18}, "birefringence_at_long_wavelengths": 0.51, "birefringence_at_589_nm": 1.177, "abbe_number": null, "onset_of_direct_absorption_at_1_per_μm_eV": 1.74, "onset_above_band_gap_eV": 0.11, "onset_of_direct_absorption_at_10_per_μm_eV": 2.04, "direct_absorption_at_589_nm_per_μm": 14, "efficiency_of_an_ideal_solar_cell_0.5_μm_thick_by_direct_absorption_percent": 26.0}, "structure": {"cell": {"a": 7.853, "b": 4.807, "c": 11.84, "beta": 116.46}, "sites": [["Cu", "4e", 0.1847, 0.1648, 0.2478], ["Se", "4e", 0.3002, -0.0008, 0.6543], ["Se", "4e", 0.4233, 0.6733, 0.8414], ["Br", "4e", 0.0999, 0.0855, 0.8928]], "relaxed_in": "r²SCAN+rVV10", "starting_structure": "a calculated one from the Materials Project"}, "ground_state": {"method": "r²SCAN+rVV10", "program": "dft", "energy_above_hull_meV_per_atom": 0, "magnetic_order": "none"}, "notes_on_the_results": {"notes": ["Every transition is moved up by 0.78 eV, which makes the least direct gap 1.69 eV, as in HSE06. The band gap in HSE06 is 1.63 eV, and without phonons nothing is absorbed between the two.", "The transition across r²SCAN+rVV10's least direct gap, at a point near k = (0.38, 0, −0.43), is weak: its Kane energy 2|p|²/m is 0.09 eV, as a mean over polarisations. The first transition at that point whose mean Kane energy is 1 eV or more lies 2.65 eV higher.", "Some polarisation reaches 1 per μm at 1.70 eV, and at 1.87 eV all of them do, a spread of 0.17 eV. The first polarisation lies along b and the last at 13° from c, 90° apart.", "Up to 9 eV, the mean ε₂, smoothed, has peaks of 9.0 at 2.9 eV, 5.9 at 4.4 eV and 4.8 at 6.6 eV.", "Light of 589 nm lies above the direct gap, so the index there is the real part of a complex one, which we haven't tested and which can change fast with the wavelength. The mean index doesn't rise from 656 nm to 486, where it is 3.59 and 3.51, so it has no Abbe number.", "Sunlight (AM1.5G) offers 24.6 mA/cm² above the band gap of 1.63 eV, of which a film 500 nm thick on a mirror, with no reflection at its front, absorbs 21.3 by direct transitions. With only the radiative loss of a perfect absorber with that gap, a film's efficiency would be 26.0%."]}, "run_times": {"this_property": ["HSE06 single point with band energies (16 atoms, 50 k-points, bands at 9 k-points): 54 s on 32 vCPUs (AMD EPYC).", "r²SCAN+rVV10 single point with independent-particle optics, 2 runs (16 atoms, 80 k-points): 31 s (1 k-point for the optics, 25 empty bands) and 6.2 min (73 empty bands) on 16 vCPUs (AMD EPYC).", "Together these used 2.3 vCPU-hours."]}}